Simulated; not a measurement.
{"material": "amorphous SiO₂/largely crystalline HfO₂ with an oxide layer of 50% Ge and 50% In", "family": "dipole layers between amorphous silica and largely crystalline hafnia", "design": {"dopant": "In", "codopant": "Ge", "share": 50}, "added_cations_1e14_per_cm2": {"Ge": 3.63, "In": 3.63}, "method": "Learned potentials made this structure. NEP89 quenched the two films, and PET-MAD relaxed them, and then, with every mass set to 25 u, melted the middle of the stack at 5000 K, held it at 3200 K for 4.5 ps, cooled it to 1400 K in 9 ps and then to 100 K, and relaxed it. r²SCAN at 500 eV (PAW, Γ point, dipole correction) then relaxed it for up to 12 steps, towards 0.12 eV/Å. Atoms tagged 0 stayed where the potentials put them, and those tagged 2 moved as one body. The undoped stacks' and crystalline oxides' values were calculated beforehand in the DFT code, with the same PAW files. A threshold shift is the vacuum step of a blank, which is the same stack with a layer of HfO₂, less this stack's.", "check_against_measurements": "This method missed its check: for six elements, differences between mean shifts were 0.32 V off, where 0.25 was allowed and predicting no change gives 0.44. That supports a large change's direction, and not its size. The other quantities are unchecked. No measured shift was compared for Ge. No measured shift was compared for In.", "limits": "There is no silicon channel, gate metal or fixed charge, and the layer was put at the interface by hand. The potentials have no explicit long-range electrostatics. PET-MAD's energies favour large dipoles more than r²SCAN's do, so it probably exaggerates differences between layers. The slab's free faces can set its gap. The melt's height is fixed by an assumed volume for each oxide, which the added thickness mostly repeats.", "note": "This is one small glass. Its step scatters from glass to glass by 0.6 to 1.2 V, depending on the layer, so only the mean of many is a prediction. A state's shares are as the DFT code divides it among the atoms, and another division would give other shares.", "zero_of_the_shifts": "The blank only adds HfO₂ to HfO₂, which should shift nothing, yet its vacuum step lies 0.26 ± 0.05 V from that of the stack with no layer, for an unknown cause. So the zero of these shifts is unsure by about that much, and those from the blank were mostly more negative than the measured ones. This layer's mean shift is negative from the blank and positive from the stack with no layer, so the calculation doesn't show which way it moves a threshold.", "threshold_shift_of_all_cells_V": {"mean": -0.031, "standard_error": 0.067, "cells": 126, "mean_from_the_stack_with_no_layer": 0.234}, "r2SCAN": {"vacuum_step_hafnia_less_silica_eV": -0.958, "slab_gap_eV": 2.99, "highest_filled_state_shares": {"Si": 0.0, "O": 0.95, "Hf": 0.04, "Ge": 0.0, "In": 0.0}, "lowest_empty_state_shares": {"Si": 0.05, "O": 0.54, "Hf": 0.01, "Ge": 0.02, "In": 0.38}, "threshold_shift_V": -0.283, "largest_force_left_eV_per_angstrom": 0.09, "dopants": {"Ge": {"effective_coordination_number": 4.1, "oxygen_bond_angstrom": 1.764, "share_of_its_oxygens_on_Si": 0.53, "share_of_its_oxygens_on_Hf": 0.33}, "In": {"effective_coordination_number": 4.45, "oxygen_bond_angstrom": 2.115, "share_of_its_oxygens_on_Si": 0.62, "share_of_its_oxygens_on_Hf": 0.44}}, "Si_O_Si_bridges": 36, "oxygens_on_one_Si": 24, "O_O_bonds": 0}, "structure_from_the_learned_potentials": {"cell_angstrom": [10.5, 10.5, 29.0], "elements": "Si Si O O O O Si Si O Si Si Si O O Si O O O O O Si Si Si O Si Si O O Si Si O Si O O O O O Si Si O O O O O O O O O O O Si O Si O O O Si O O O Si O O O O O O O O Si Si O O O O O Hf Hf Hf O O O Hf O O O O O Hf O Hf O Hf O O O O Hf O O Hf O Hf Hf Hf O O Hf Hf O Hf O O O O O Hf O O O O O Hf Hf Hf O Hf O Hf O O O O O O Hf O O O O O Hf O Hf O Ge O O O Ge O In Ge O O O O In O O O In O Ge In O", "tags": "1110111010001000001010101001111100010000111001100100101001011110011001011121111112121222212121211222122211121122221211122121211222111122222211211111111111111111111111", "positions_angstrom": [[9.6, 2.013, 14.767], [7.774, 1.271, 9.134], [1.833, 5.75, 9.607], [2.651, 1.291, 7.205], [9.102, 3.34, 15.621], [8.824, 1.102, 10.424], [5.803, 8.506, 11.069], [8.625, 1.405, 6.095], [5.94, 7.721, 12.446], [2.862, 2.906, 7.135], [1.826, 6.92, 8.488], [10.411, 3.842, 6.046], [0.14, 7.158, 13.172], [6.499, 3.457, 7.368], [7.624, 4.631, 7.413], [4.256, 3.054, 6.214], [7.015, 5.874, 6.589], [8.949, 10.359, 5.673], [6.846, 4.112, 14.865], [7.37, 8.236, 5.547], [10.064, 5.768, 12.526], [3.783, 0.12, 7.242], [2.161, 5.459, 11.149], [3.461, 9.398, 6.211], [8.255, 4.872, 14.954], [7.291, 8.768, 8.753], [8.755, 1.414, 7.738], [7.288, 6.38, 14.067], [3.926, 5.634, 14.637], [8.033, 5.013, 10.607], [9.335, 4.94, 13.712], [8.854, 9.73, 15.056], [2.096, 7.242, 5.342], [6.136, 8.044, 7.863], [7.091, 1.838, 5.609], [9.13, 8.708, 18.947], [9.135, 4.276, 6.958], [0.604, 6.722, 5.829], [6.324, 7.329, 6.399], [3.176, 3.6, 8.594], [2.473, 9.984, 11.038], [0.432, 1.648, 15.665], [6.594, 2.289, 9.637], [7.843, 4.937, 8.976], [9.776, 2.42, 5.463], [7.128, 8.093, 10.208], [1.76, 8.315, 9.291], [1.421, 3.504, 6.628], [3.222, 7.095, 7.665], [9.129, 6.081, 11.214], [3.409, 7.758, 6.187], [8.639, 8.682, 7.794], [6.248, 6.189, 12.814], [4.869, 7.239, 5.678], [4.389, 8.23, 10.359], [10.0, 7.893, 5.564], [8.78, 8.806, 6.145], [2.564, 6.883, 11.855], [7.026, 10.352, 9.001], [6.664, 5.345, 11.474], [2.08, 6.201, 18.8], [5.757, 1.748, 15.46], [0.601, 1.004, 18.375], [5.224, 0.85, 7.018], [3.758, 9.966, 8.703], [8.83, 3.083, 19.173], [0.863, 4.902, 12.005], [0.204, 5.249, 5.209], [0.657, 6.54, 7.446], [3.065, 9.103, 9.868], [5.748, 2.313, 6.496], [8.629, 3.644, 11.214], [8.573, 8.728, 16.351], [3.23, 1.262, 19.197], [7.944, 2.502, 23.786], [2.772, 4.779, 18.536], [7.09, 4.258, 19.425], [2.308, 2.894, 18.339], [5.166, 7.681, 19.606], [6.217, 5.966, 20.145], [1.213, 9.534, 20.028], [2.695, 6.007, 23.78], [9.969, 10.413, 19.708], [10.386, 2.505, 23.729], [8.572, 0.635, 18.37], [7.946, 6.001, 23.781], [2.688, 9.506, 23.784], [10.34, 7.758, 21.772], [9.091, 7.754, 23.359], [6.116, 9.287, 16.191], [6.504, 9.502, 22.259], [1.146, 5.934, 20.134], [9.092, 0.751, 23.361], [5.047, 10.289, 14.065], [7.617, 4.249, 21.969], [2.384, 9.046, 13.822], [6.262, 2.495, 20.117], [3.838, 0.754, 23.359], [5.09, 0.752, 21.774], [7.619, 0.75, 21.973], [5.314, 3.55, 16.126], [5.091, 7.752, 21.772], [3.838, 7.755, 23.356], [3.841, 4.254, 23.36], [9.615, 2.148, 17.465], [0.854, 6.633, 17.774], [3.654, 4.027, 14.752], [1.255, 6.007, 22.253], [7.283, 9.57, 17.988], [8.864, 5.662, 19.075], [6.504, 6.001, 22.258], [7.618, 7.754, 21.971], [5.09, 4.253, 21.776], [10.342, 0.754, 21.773], [3.422, 10.479, 16.459], [10.387, 6.006, 23.726], [1.593, 10.382, 15.238], [4.159, 9.469, 19.278], [4.269, 1.868, 11.75], [2.368, 7.758, 21.965], [2.37, 0.757, 21.967], [0.449, 3.63, 17.795], [6.504, 2.5, 22.259], [5.123, 0.807, 19.652], [1.252, 9.507, 22.254], [1.198, 2.841, 20.173], [2.402, 9.982, 18.434], [10.382, 9.507, 23.728], [1.255, 2.506, 22.256], [2.693, 2.506, 23.785], [2.43, 1.273, 13.871], [6.547, 7.616, 18.061], [6.488, 9.542, 19.996], [1.277, 9.371, 16.935], [5.129, 9.502, 23.726], [9.092, 4.251, 23.356], [5.135, 2.502, 23.733], [5.137, 6.006, 23.732], [7.94, 9.503, 23.791], [2.369, 4.256, 21.969], [3.3, 7.234, 18.931], [10.384, 4.308, 19.693], [10.341, 4.252, 21.77], [9.442, 7.04, 17.772], [3.773, 2.758, 17.094], [8.53, 2.054, 11.851], [5.863, 10.055, 11.589], [5.884, 0.588, 17.812], [2.53, 6.424, 14.597], [6.539, 0.037, 13.166], [9.742, 1.999, 13.169], [3.145, 3.021, 13.03], [1.854, 7.469, 13.345], [4.872, 5.937, 15.922], [7.787, 9.506, 13.837], [8.612, 0.848, 15.494], [10.349, 9.666, 14.54], [6.565, 7.201, 15.928], [4.788, 5.692, 13.273], [3.266, 4.289, 11.343], [8.478, 5.946, 16.23], [4.547, 2.843, 9.971], [6.412, 4.107, 17.684], [5.102, 0.25, 16.025], [3.549, 0.032, 12.593], [7.127, 1.639, 12.812]]}, "structure_after_r2SCAN": {"cell_angstrom": [10.5, 10.5, 29.0], "elements": "Si Si O O O O Si Si O Si Si Si O O Si O O O O O Si Si Si O Si Si O O Si Si O Si O O O O O Si Si O O O O O O O O O O O Si O Si O O O Si O O O Si O O O O O O O O Si Si O O O O O Hf Hf Hf O O O Hf O O O O O Hf O Hf O Hf O O O O Hf O O Hf O Hf Hf Hf O O Hf Hf O Hf O O O O O Hf O O O O O Hf Hf Hf O Hf O Hf O O O O O O Hf O O O O O Hf O Hf O Ge O O O Ge O In Ge O O O O In O O O In O Ge In O", "tags": "1110111010001000001010101001111100010000111001100100101001011110011001011121111112121222212121211222122211121122221211122121211222111122222211211111111111111111111111", "positions_angstrom": [[9.64, 1.948, 14.685], [7.786, 1.264, 9.126], [1.842, 5.735, 9.58], [2.651, 1.291, 7.205], [9.128, 3.274, 15.536], [8.862, 1.09, 10.379], [5.796, 8.482, 11.042], [8.625, 1.405, 6.095], [5.929, 7.701, 12.417], [2.862, 2.906, 7.135], [1.826, 6.92, 8.488], [10.411, 3.842, 6.046], [0.175, 7.122, 13.147], [6.499, 3.457, 7.368], [7.624, 4.631, 7.413], [4.256, 3.054, 6.214], [7.015, 5.874, 6.589], [8.949, 10.359, 5.673], [6.882, 4.072, 14.765], [7.37, 8.236, 5.547], [10.098, 5.743, 12.487], [3.783, 0.12, 7.242], [2.185, 5.441, 11.117], [3.461, 9.398, 6.211], [8.292, 4.818, 14.883], [7.291, 8.768, 8.753], [8.755, 1.414, 7.738], [7.327, 6.357, 14.003], [3.95, 5.596, 14.608], [8.054, 5.003, 10.596], [9.373, 4.894, 13.652], [8.916, 9.669, 14.932], [2.096, 7.242, 5.342], [6.136, 8.044, 7.863], [7.091, 1.838, 5.609], [9.223, 8.683, 18.824], [9.135, 4.276, 6.958], [0.604, 6.722, 5.829], [6.324, 7.329, 6.399], [3.176, 3.6, 8.594], [2.463, 9.99, 11.023], [0.471, 1.598, 15.582], [6.615, 2.288, 9.619], [7.843, 4.937, 8.976], [9.776, 2.42, 5.463], [7.132, 8.074, 10.194], [1.75, 8.314, 9.284], [1.421, 3.504, 6.628], [3.222, 7.095, 7.665], [9.16, 6.068, 11.183], [3.409, 7.758, 6.187], [8.639, 8.682, 7.794], [6.26, 6.172, 12.78], [4.869, 7.239, 5.678], [4.378, 8.217, 10.336], [10.0, 7.893, 5.564], [8.78, 8.806, 6.145], [2.58, 6.866, 11.815], [7.026, 10.352, 9.001], [6.68, 5.328, 11.444], [2.167, 6.141, 18.663], [5.848, 1.696, 15.371], [0.678, 0.98, 18.26], [5.224, 0.85, 7.018], [3.758, 9.966, 8.703], [8.912, 3.055, 19.092], [0.894, 4.872, 11.97], [0.204, 5.249, 5.209], [0.657, 6.54, 7.446], [3.056, 9.102, 9.861], [5.748, 2.313, 6.496], [8.651, 3.63, 11.182], [8.651, 8.68, 16.233], [3.308, 1.2, 19.092], [8.037, 2.457, 23.665], [2.847, 4.713, 18.396], [7.164, 4.21, 19.318], [2.367, 2.823, 18.225], [5.257, 7.629, 19.495], [6.301, 5.92, 20.029], [1.298, 9.494, 19.915], [2.787, 5.961, 23.659], [10.064, 10.378, 19.594], [10.479, 2.46, 23.608], [8.647, 0.606, 18.285], [8.039, 5.955, 23.66], [2.78, 9.46, 23.662], [10.432, 7.712, 21.651], [9.184, 7.709, 23.238], [6.181, 9.231, 16.109], [6.597, 9.456, 22.138], [1.257, 5.891, 20.013], [9.184, 0.706, 23.24], [5.103, 10.246, 14.006], [7.71, 4.203, 21.848], [2.46, 8.997, 13.773], [6.344, 2.446, 19.998], [3.931, 0.708, 23.238], [5.183, 0.707, 21.653], [7.712, 0.704, 21.852], [5.364, 3.484, 16.033], [5.183, 7.706, 21.651], [3.931, 7.71, 23.235], [3.933, 4.209, 23.239], [9.674, 2.125, 17.382], [0.927, 6.568, 17.652], [3.687, 3.987, 14.698], [1.347, 5.962, 22.132], [7.376, 9.534, 17.883], [8.953, 5.632, 18.969], [6.597, 5.956, 22.137], [7.711, 7.708, 21.85], [5.183, 4.207, 21.655], [10.434, 0.708, 21.652], [3.492, 10.411, 16.364], [10.48, 5.961, 23.605], [1.645, 10.335, 15.166], [4.252, 9.411, 19.169], [4.298, 1.86, 11.709], [2.461, 7.712, 21.844], [2.462, 0.711, 21.846], [0.511, 3.594, 17.688], [6.596, 2.454, 22.138], [5.2, 0.76, 19.542], [1.344, 9.461, 22.132], [1.285, 2.799, 20.056], [2.502, 9.911, 18.328], [10.475, 9.461, 23.607], [1.348, 2.46, 22.134], [2.786, 2.46, 23.664], [2.475, 1.249, 13.816], [6.658, 7.568, 17.969], [6.577, 9.496, 19.88], [1.317, 9.323, 16.853], [5.222, 9.456, 23.605], [9.184, 4.205, 23.235], [5.228, 2.456, 23.612], [5.23, 5.96, 23.611], [8.032, 9.457, 23.67], [2.462, 4.21, 21.848], [3.385, 7.179, 18.798], [10.473, 4.284, 19.582], [10.434, 4.206, 21.649], [9.519, 7.004, 17.664], [3.842, 2.651, 16.984], [8.57, 2.036, 11.805], [5.864, 10.034, 11.544], [5.97, 0.548, 17.709], [2.548, 6.376, 14.563], [6.59, 0.007, 13.105], [9.799, 1.963, 13.091], [3.152, 3.004, 12.976], [1.887, 7.431, 13.318], [4.904, 5.892, 15.881], [7.855, 9.457, 13.706], [8.649, 0.776, 15.374], [10.417, 9.624, 14.428], [6.604, 7.144, 15.863], [4.806, 5.672, 13.242], [3.297, 4.28, 11.303], [8.53, 5.884, 16.153], [4.573, 2.84, 9.943], [6.472, 4.052, 17.584], [5.175, 0.205, 15.947], [3.605, 0.014, 12.543], [7.165, 1.614, 12.756]]}, "run_times": ["melt and quench of 2 cells with the learned potential PET-MAD, 64 runs (166 atoms): 2,093 to 8,731 s each on 4 vCPUs (AMD EPYC, Intel Xeon).", "r²SCAN relaxation, 128 runs (166 atoms): 123 to 1,197 s each on 16 vCPUs (AMD EPYC, Intel Xeon).", "HSE06 single point, 4 runs (166 atoms): 577 to 977 s each on 16 vCPUs (AMD EPYC, Intel Xeon)."]}